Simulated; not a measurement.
{"formula": "La2Ag4In5", "space_group": "Immm", "property": "relaxed structure and formation energy", "method": {"name": "r²SCAN", "program": "dft", "known_error": "On alloys and other crystals with few anions or none in our tests, it missed measured formation enthalpies by 0.05 eV per atom and volumes by 1.5% on average. Its competing phases and elements may have used any of our builds. Put on one zero, their energies agreed within 0.13 meV per atom in nine of ten, but about one magnetic run in fifty ended in another state."}, "notes": ["A learned potential took the relaxation's first steps, and DFT finished it. No distortion of lower symmetry was looked for, except any that an order of spins or orbitals brings, so the crystal may be unstable against one.", "The hull is built from a list of measured and predicted phases of these elements, in the same method. Most of those were relaxed by a learned potential and then loosely by DFT, which in a few left the potential's cell as it was.", "In our tests the cohesive energies of 22 transition metals missed by 0.4 eV per atom on average, and a compound carries its elements' errors in proportion.", "The states at the Fermi level are averaged over about 0.1 eV.", "A label such as In1 counts that element's sites, in the structure's order.", "The formation energy is relative to double hcp La, fcc Ag and tetragonal In.", "Our list of phases has no other structure of this formula, so none was compared."], "values": {"formation_energy_eV_per_atom": -0.364, "energy_above_hull_meV_per_atom": 43, "cohesive_energy_eV_per_atom": 3.21, "band_gap_eV": 0.0, "states_at_fermi_level_per_eV_per_atom": 0.39, "unenhanced_sommerfeld_coefficient_mJ_per_K2_per_mol_of_atoms": 0.92, "density_g_per_cm3": 8.07, "volume_Å3_per_atom": 24.01, "magnetic_order": "none", "dimensions_of_bonding": 3, "is_polar": false, "nearest_neighbours_Å": {"Ag–In": 2.79, "La–Ag": 3.2}, "neighbours": {"La": "6 Ag (2 at 3.20 and 4 at 3.35 Å) and 10 In (4 at 3.57, 2 at 3.64 and 4 at 3.80 Å)", "Ag": "5 In (1 at 2.79, 2 at 2.83 and 2 at 3.08 Å), 3 Ag (1 at 2.98 and 2 at 3.43 Å) and 3 La (1 at 3.20 and 2 at 3.35 Å)", "In1": "4 Ag at 2.79 Å, 4 In at 3.16 Å and 4 La at 3.64 Å [icosahedron]", "In2": "4 Ag (2 at 2.83 and 2 at 3.08 Å), 3 In (1 at 2.97, 1 at 3.00 and 1 at 3.16 Å) and 4 La (2 at 3.57 and 2 at 3.80 Å) [1 more In at 3.78 Å]"}, "lowest_mixture_of_other_formulas": [{"formula": "La3Ag4In7", "space_group": "C2/m", "share_of_atoms": 0.636, "formation_energy_eV_per_atom": -0.469, "structure_is_from": "Alexandria"}, {"formula": "La4AgIn12", "space_group": "Im-3m", "share_of_atoms": 0.193, "formation_energy_eV_per_atom": -0.562, "structure_is_from": "Alexandria"}, {"formula": "Ag", "share_of_atoms": 0.171}], "energy_above_that_mixture_meV_per_atom": 43}, "structure": {"cell": {"a": 5.968, "b": 9.364, "c": 9.452}, "sites": [["La", "4i", 0, 0, 0.2213], ["Ag", "8l", 0, 0.3407, 0.2501], ["In", "2b", 0, 0.5, 0.5], ["In", "8n", 0.2515, 0.2981, 0]], "relaxed_in": "r²SCAN", "before_relaxation": {"source": "a calculated one from the Alexandria database", "space_group": "Immm", "cell": {"a": 5.992, "b": 9.353, "c": 9.569}, "sites": [["La", "4i", 0, 0, 0.217], ["Ag", "8l", 0, 0.3389, 0.252], ["In", "2b", 0, 0.5, 0.5], ["In", "8n", 0.2519, 0.3071, 0]]}}, "notes_on_the_results": {"notes": ["No lower state came from starting with parallel or opposed spins."]}, "run_times": {"relaxation_and_ground_state": ["The learned potential PET-MAD, first guess at the structure, which DFT may not use (11 atoms): 14 s on 4 vCPUs (Intel Xeon).", "r²SCAN single point, 8 runs (11 atoms): from 15 s (144 k-points, light settings) to 39 s (144 k-points, spin-polarised, light settings) on 4 vCPUs, summing to 3.2 min.", "r²SCAN single point, 4 runs (22 atoms, 72 k-points, spin-polarised, light settings): 18 to 25 s each on 16 vCPUs, summing to 87 s.", "r²SCAN relaxation, 2 runs (11 atoms): 10 s (160 k-points, 6 steps) and 13 s (360 k-points, 3 steps) on 16 vCPUs (AMD EPYC).", "r²SCAN single point with band energies (11 atoms, 180 k-points, bands at 136 k-points): 12 s on 16 vCPUs (AMD EPYC).", "Together these used 46 vCPU-minutes."]}}